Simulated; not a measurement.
{"formula": "SnTe3", "space_group": "Cmcm", "property": "plasma frequency and Fermi velocity", "method": {"name": "r²SCAN+rVV10", "program": "The DFT code and BoltzTraP2 26.3.1", "known_error": "In our tests on 28 metals, its plasma frequencies missed the measured ones by 13% in the median and were mostly too high, most of all in the magnets Fe and FeSn, at 1.7 and 2.6 times the measured."}, "notes": ["BoltzTraP2 interpolated the bands from 14261 irreducible k-points. The sums over the Fermi surface are at 300 K, without spin–orbit coupling. The plasma frequency is Drude's, unscreened. All electrons are taken to have one mean free path λ, which isn't calculated. Correlations that make electrons heavier are left out."], "caution": "The crystal's structure or ground state is in some doubt; see the notes after the results.", "structure": {"cell": {"a": 4.355, "b": 27.063, "c": 4.337}, "sites": [["Sn", "4c", 0, 0.1876, 0.25], ["Te", "4c", 0, 0.0713, 0.25], ["Te", "4c", 0, 0.3012, 0.25], ["Te", "4c", 0, 0.4355, 0.25]], "relaxed_in": "r²SCAN+rVV10", "starting_structure": "a calculated one from the Alexandria database"}, "values": {"plasma_frequency_eV": 5.52, "rms_fermi_velocity_1e5_m_per_s": 7.78, "resistivity_times_mean_free_path_1e-16_ohm_m2": 15.4, "lowest_plasma_frequency_eV": 2.16, "highest_plasma_frequency_eV": 6.59, "resistivity_times_mean_free_path_along_best_axis_1e-16_ohm_m2": 11.5, "resistivity_times_mean_free_path_along_worst_axis_1e-16_ohm_m2": 47.8}, "ground_state": {"method": "r²SCAN+rVV10", "program": "dft", "energy_above_hull_meV_per_atom": 66, "magnetic_order": "none"}, "notes_on_the_results": {"notes": ["The plasma frequency is 6.59 eV along a, 6.58 along c and 2.16 along b, with a root mean square of 5.52. On their own k-mesh, these sums have 0.62 states per eV and atom at the Fermi level.", "The resistivity times λ is 11.5 × 10⁻¹⁶ Ω m² along c, 11.5 along a and 47.8 along b, with a harmonic mean of 15.4.", "The remaining notes are on the crystal's structure and ground state.", "Another structure of this formula, one from Alexandria in space group P4/mmm, lies 5 meV per atom below the crystal."]}, "run_times": {"this_property": ["r²SCAN+rVV10 single point with band energies, 23 runs (8 atoms, 243 k-points): from 10 s (bands at 70 k-points) to 53 s (bands at 2,037 k-points) on 16 vCPUs (AMD EPYC), summing to 13 min.", "BoltzTraP2, band interpolation and Boltzmann transport, 5 runs (8 atoms, 6 bands): from 6 s (70 irreducible k-points) to 36 s (2,530 irreducible k-points) on 4 vCPUs (Intel Xeon), summing to 69 s.", "BoltzTraP2, band interpolation and Boltzmann transport, 2 runs (8 atoms, 6 bands): 2.5 min (6,871 irreducible k-points) and 14 min (14,261 irreducible k-points) on 32 vCPUs (Intel Xeon).", "Together these used 12 vCPU-hours."]}}